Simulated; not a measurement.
{"formula": "SiPI", "space_group": "Pca2_1", "property": "spin–orbit splittings at the band edges", "method": {"name": "r²SCAN with spin–orbit coupling", "program": "dft", "known_error": "In our tests on 11 semiconductors with no atom heavier than tellurium, r²SCAN's split-off energies were typically 5% under the measured ones (in Carrier and Wei, arXiv:cond-mat/0403409), while its gaps are usually too narrow, and its spin splittings have had only one test against measurement (Sakano et al., arXiv:1205.3005)."}, "notes": ["The bands, and so the gap, were made self-consistent with spin–orbit coupling, with no atom moved.", "Coordinates of k are in the reciprocal axes of the conventional cell.", "The remaining notes are on the crystal's structure and ground state.", "The gap in r²SCAN+rVV10 is typically 20 to 30% too narrow, by our tests.", "With spin–orbit coupling a gap in r²SCAN+rVV10 is usually too narrow, so it needn't be nearer the real one than the gap without."], "structure": {"cell": {"a": 6.322, "b": 9.075, "c": 5.955}, "sites": [["Si", "4a", 0.0954, 0.0999, 0], ["P", "4a", 0.0668, 0.1049, 0.3801], ["I", "4a", 0.0233, 0.652, 0.3877]], "relaxed_in": "r²SCAN+rVV10", "starting_structure": "a calculated one from the Alexandria database"}, "values": {"r²SCAN_gap_without_the_coupling_eV": 2.38, "r²SCAN_gap_with_the_coupling_eV": 2.15, "valence_top_at": "near k = (0.02, 0, 0)", "conduction_bottom_at": "near k = (0.42, 0, 0.38)", "valence_spin_splitting_meV": 7, "valence_spin_splitting_coefficient_α_eV_Å": 0.17, "conduction_spin_splitting_meV": 25}, "ground_state": {"method": "r²SCAN+rVV10", "program": "dft", "energy_above_hull_meV_per_atom": 22, "magnetic_order": "none"}, "notes_on_the_results": {"notes": ["Without the coupling, the valence edge at Γ has three levels within 275 meV. With it, the second pair of levels there lies 231 meV lower than the first, and the third 695 meV lower. The closest fit to one threefold level has a split-off energy of 544 meV. That doesn't count as a value, since without the coupling another level lies 583 meV lower, and the coupling here may be strong enough to mingle the two.", "Without the coupling, the conduction edge isn't a threefold level that lies clear of the other bands, so it gets no split-off energy.", "Spins at the valence edge: the band's two branches lie 6.9 meV apart. The edge lies 0.021 Å⁻¹ from Γ, where time reversal makes them meet, and under 1 meV higher than the band there. Near Γ they part by 2αk, with a linear coefficient α of 0.17 eV Å along [1 0 0], 0.06 along [0 1 0], and next to nothing at right angles to both. The spins keep mostly to one axis, along [0 1 0]. Their component along it makes up 99% of their squared length, with each direction of k weighted by its splitting squared. But the spin–orbit field that splits the branches keeps less to one axis than the spins do, since they follow it more fully along some axes than along others. The field's share, which is the largest α² over the sum of α² along α's three principal axes, is 88%, and counts as the overall share. Rashba's pattern makes up 41% of the spins' squared length, with the same weights.", "Spins at the conduction edge: the band's two branches lie 25 meV apart. The edge lies 0.146 Å⁻¹ from the zone-boundary point k = (0.5, 0, 0.5), where time reversal makes them meet, and 133 meV lower than the band there. That is more than the splitting, so the edge has been moved by something else, and no linear coefficient describes it."]}, "run_times": {"this_property": ["r²SCAN single point, 2 runs (12 atoms): 13 s (36 k-points) and 29 s (120 k-points) on 4 vCPUs (Intel Xeon).", "r²SCAN single point with band energies (12 atoms, 36 k-points, bands at 67 k-points): 14 s on 16 vCPUs (Intel Xeon).", "r²SCAN single point with band energies, 2 runs (12 atoms, 36 k-points): 17 s (bands at 10 k-points) and 34 s (bands at 38 k-points) on 4 vCPUs (Intel Xeon).", "r²SCAN+SOC single point with band energies (12 atoms, 36 k-points, with a search for the band edges over many further k-points): 84 s on 16 vCPUs (Intel Xeon).", "Together these used 32 vCPU-minutes."]}}